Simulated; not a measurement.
{"formula": "Pb2CeCl8", "space_group": "C2/m", "property": "spin–orbit splittings at the band edges", "method": {"name": "r²SCAN with spin–orbit coupling", "program": "dft", "known_error": "In our tests on 11 semiconductors with no atom heavier than tellurium, r²SCAN's split-off energies were typically 5% under the measured ones (in Carrier and Wei, arXiv:cond-mat/0403409), while its gaps are usually too narrow, and its spin splittings have had only one test against measurement (Sakano et al., arXiv:1205.3005)."}, "notes": ["The bands, and so the gap, were made self-consistent with spin–orbit coupling, with no atom moved.", "The crystal has an inversion, which with time reversal keeps every level twofold, so no band's spins are split.", "Coordinates of k are in the reciprocal axes of the conventional cell."], "caution": "The crystal's structure or ground state is in some doubt; see the notes after the results.", "values": {"r²SCAN_gap_without_the_coupling_eV": 1.38, "r²SCAN_gap_with_the_coupling_eV": 1.3, "valence_top_at": "near k = (0, 0.5, 0)", "conduction_bottom_at": "zone-boundary point k = (0, 0, 0.5)", "valence_spin_splitting_meV": 0, "valence_spin_splitting_coefficient_α_eV_Å": 0, "conduction_spin_splitting_meV": 0, "conduction_spin_splitting_coefficient_α_eV_Å": 0}, "structure": {"cell": {"a": 12.115, "b": 9.151, "c": 6.154, "beta": 108.23}, "sites": [["Pb", "4i", 0.3466, 0, 0.5925], ["Ce", "2a", 0, 0, 0], ["Cl", "4i", 0.126, 0, 0.7352], ["Cl", "4i", 0.4159, 0, 0.2002], ["Cl", "8j", 0.1481, 0.1965, 0.248]], "relaxed_in": "r²SCAN+rVV10", "starting_structure": "a calculated one from the Alexandria database"}, "ground_state": {"method": "r²SCAN+rVV10", "program": "dft", "energy_above_hull_meV_per_atom": 52, "magnetic_order": "none"}, "notes_on_the_results": {"notes": ["Without the coupling, neither edge is a threefold level that lies clear of the other bands, so no split-off energy is given.", "The remaining notes are on the crystal's structure and ground state.", "The crystal's relaxation moved far from the starting structure.", "The crystal's strongest bonds, judged by their lengths, formed layers before its relaxation, and now form a three-dimensional network.", "Spin–orbit coupling narrows the gap in r²SCAN+rVV10 little, if at all. In our tests on such compounds of Pb, Bi or Po, that gap was typically 20 to 30% narrower than HSE06's, which may itself be too wide."]}, "run_times": {"this_property": ["r²SCAN single point, 2 runs (11 atoms): 16 s (30 k-points) and 29 s (126 k-points) on 4 vCPUs (Intel Xeon).", "r²SCAN single point with band energies (11 atoms, 30 k-points, bands at 89 k-points): 6 s on 16 vCPUs (AMD EPYC).", "r²SCAN single point with band energies (11 atoms, 30 k-points, bands at 51 k-points): 19 s on 4 vCPUs (Intel Xeon).", "r²SCAN+SOC single point with band energies (11 atoms, 30 k-points, with a search for the band edges over many further k-points): 24 s on 16 vCPUs (Intel Xeon).", "Together these used 12 vCPU-minutes."]}}